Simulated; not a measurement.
{"step": "Al(acac)Cl2* → Al(acac)Cl* + Cl*", "abbreviations": {"acac": "acetylacetonate, C5H7O2"}, "face": "Al₃Sc(111)", "about": "Part of a network of reactions for the thermal atomic layer deposition of Al3Sc on itself. The slab was cut from the crystal at rev-vdW-DF2's lattice (a = 4.094 Å), and is 7.3 Å thick, with its lowest 50% of atoms held and Al and Sc outermost. In rev-vdW-DF2 it had the lowest surface energy of 9 endings of 5 low-index faces that aren't polar, each in its smallest cell, at chemical potentials midway between those of the film's equilibria with its two neighbouring solids. In rev-vdW-DF2's tests of this slab with Cl, CO and an adatom, a finer k-mesh than the energies' moved an energy of adsorption by up to 0.03 eV (2.3%), a wider cell (where the site was the same) by 0.04 eV (2.8%), and more held layers by 0.11 eV (7.6%), where the percentages are of those energies' mean size.", "method": "Plane-wave PAW DFT in our DFT code. rev-vdW-DF2 made the structures and vibrations, from starts that learned potentials proposed, and r²SCAN+rVV10, optB88-vdW and RPBE are single points on those structures. optB88-vdW is close kin to rev-vdW-DF2, so their agreement shows little, and RPBE has no dispersion, so it binds large fragments too weakly. A star marks what is adsorbed. Each fragment is alone in its cell on a clean face, where a film that grows is crowded and rough. Energies are electronic, with no zero-point energy unless they say so. The slab is Al84Sc28, with its lowest 56 atoms held, in a cell of 2.03 nm² by 25 Å, with a dipole correction. Its k-mesh is 2×2 shifted for structures and 2×2 shifted for energies, which are extrapolated from a Gaussian smearing of 0.2 eV. Each energy had a search for lower electronic states. rev-vdW-DF2's also tested for a magnet, and the other methods have spin only where it found one. Wavenumbers are with the slab held still, so by the reduced mass the stretch of a bond to one of its atoms is too low, by up to about half where that atom is much the lighter. Reactants and products are each at their lowest found, and apart, from runs that aren't among those timed here. Free molecules and solids were relaxed in rev-vdW-DF2 too, in cells and meshes of their own, and each method has one cutoff for them and the slab. Atoms count as bonded within 1.22 times the sum of their covalent radii plus 0.1 Å, and hollows of different stacking aren't told apart.", "search": "The learned potential PET-MAD began 18 scans and 40 guesses with the bonds half made, and refined the lowest, which it also tried at 24 other places. Another learned potential climbed from 32 copies of the lowest tops. DFT tried 4 of the lowest paths, and a lower one may exist. Moves between sites and conformers are taken to be faster than the step. One calculator jumped between all these structures, which is the likely cause of any warning on its trajectory's energy.", "known_errors": ["Against 15 barriers of small molecules on Ru, Rh, Ir and NiAl, derived from measurements (three are those of functionals that match molecular beams, one of them RPBE), the mean absolute error was 0.41 eV (46% of the mean size) in rev-vdW-DF2, 0.50 (55%) in r²SCAN+rVV10, 0.35 (39%) in optB88-vdW and 0.16 (18%) in RPBE. On average rev-vdW-DF2 put the 7 from the gas 0.56 eV (77%) too low, the 5 splittings on the surface 0.29 eV (31%) too low and the 3 recombinations 0.28 eV (22%) too high. In rev-vdW-DF2, 29 differences between them of over 0.2 eV (0.87 on average) were 58% off, and 86% had the right sign. So rev-vdW-DF2 missed our pass mark (0.2 eV and 25%, with differences under 50% off and 85% right in sign). RPBE met it. Trends between faces are barely tested. No measured case had a halogen, a precursor or a large ligand, or was on Mo or a silicide.", "In all 26 whole reactions that were checked against tabulated enthalpies (of metal halides, carbonyls and RuO₄), all four methods put the way from the gaseous precursor to the film too far uphill, by a mean 1.6 to 1.9 eV a molecule (47% to 57% of the mean size). Their spread doesn't show this error, and how it's shared among the steps is unknown.", "A random 162 steps were searched again on PET-MAD alone, about three times as hard and from another seed. In rev-vdW-DF2 its top was over 0.1 eV lower (about 14% of a typical barrier) in 24, and that much higher in 11. Only 10 of the lower ones were converged saddles that lead to the products, and those were at most 0.5 eV lower.", "As a test of the program alone, VASP made r²SCAN+rVV10 single points on the same structures for 1099 steps of smaller fragments without spin. Its barriers differed from our DFT code's by a mean 0.004 eV (0.6% of their mean size), and by at most 0.03."], "outcome": "The top is a saddle that was converged on DFT's forces, with a negative curvature along its mode. DFT relaxations from its two sides gave the structures before and after it. Those could stop at 0.05 eV/Å, so either may be a shelf and no true minimum.", "top_above_the_reactants_eV": {"rev-vdW-DF2": 0.34, "r²SCAN+rVV10": 0.41, "optB88-vdW": 0.37, "RPBE": 0.37, "range": "0.07 eV, 19% of their mean size (0.07 eV without RPBE)"}, "top_above_the_free_molecule_eV": {"rev-vdW-DF2": -1.55, "r²SCAN+rVV10": -1.51, "optB88-vdW": -1.67, "RPBE": 0.47, "range": "2.14 eV, 165% of their mean size (0.16 eV without RPBE)", "signs": "differ, but only by RPBE's"}, "reaction_energy_eV": {"rev-vdW-DF2": 0.2, "r²SCAN+rVV10": 0.23, "optB88-vdW": 0.3, "RPBE": -0.17, "range": "0.47 eV, 209% of their mean size (0.10 eV without RPBE)", "signs": "differ, but only by RPBE's"}, "rates": {"about": "By transition-state theory, at kT/h over the highest in free energy of the top and the two sides, with no tunnelling, diffusion or count of equivalent paths. Where two fragments meet, a constant is per site, and is to be multiplied by both coverages. The adsorbate's atoms vibrate harmonically on a rigid slab, with imaginary modes and those under 50 cm⁻¹ raised to that, which understates the entropy of what is loosely bound.", "°C": [200, 300, 400], "forward": {"rev-vdW-DF2_zero_point_change_to_the_top_eV": -0.02, "rev-vdW-DF2_prefactor_over_the_top_at_300_°C_per_s": "8.3e+12", "log10_rate_constant_per_s": {"rev-vdW-DF2": [9.6, 10.2, 10.6], "r²SCAN+rVV10": [8.8, 9.5, 10.1], "optB88-vdW": [9.2, 9.9, 10.4], "RPBE": [9.2, 9.8, 10.3], "range": [0.8, 0.7, 0.5], "range_without_RPBE": [0.8, 0.7, 0.5]}}, "backward": {"rev-vdW-DF2_zero_point_change_to_the_top_eV": -0.04, "rev-vdW-DF2_prefactor_over_the_top_at_300_°C_per_s": "5.7e+11", "log10_rate_constant_per_s": {"rev-vdW-DF2": [10.7, 10.9, 11.0], "r²SCAN+rVV10": [10.3, 10.6, 10.7], "optB88-vdW": [11.5, 11.5, 11.6], "RPBE": [6.4, 7.4, 8.0], "range": [5.1, 4.1, 3.6], "range_without_RPBE": [1.2, 0.9, 0.9]}}, "from_the_gas": {"about": "Of an ideal gas that is trapped at every collision, and then either leaves or takes this step, on 15 sites a nm².", "collisions_per_site_and_s_at_10_Pa": [5800.0, 5200.0, 4800.0], "log10_chance_per_collision": {"rev-vdW-DF2": [0.0, 0.0, 0.0], "r²SCAN+rVV10": [0.0, 0.0, 0.0], "optB88-vdW": [0.0, 0.0, 0.0], "RPBE": [-11.3, -10.3, -9.6], "range": [11.3, 10.3, 9.6], "range_without_RPBE": [0.0, 0.0, 0.0]}}}, "in_rev-vdW-DF2": {"apart": {"Al(acac)Cl2*": "Al to 2 Al and 1 Sc; O to 2 Al and 1 Sc; O to 1 Al and 1 Sc; Cl to 1 Sc", "Al(acac)Cl*": "Al to 1 Al and 1 Sc; Cl to 1 Sc", "Cl*": "Cl to 1 Al and 1 Sc"}, "along_the_path": {"before": {"eV_against_the_top_on_the_structures_mesh": -0.36, "parting_Al1–Cl17_Å": 2.26, "bonded": "Al to 2 Al and 1 Sc; O to 2 Al and 1 Sc; O to 1 Al and 1 Sc; Cl to 1 Sc"}, "top": {"eV_against_the_top_on_the_structures_mesh": 0.0, "parting_Al1–Cl17_Å": 3.07, "bonded": "Al to 2 Al and 1 Sc; O to 2 Al and 1 Sc; O to 1 Al and 1 Sc; Cl to 1 Al and 1 Sc"}, "after": {"eV_against_the_top_on_the_structures_mesh": -0.03, "parting_Al1–Cl17_Å": 3.62, "bonded": "Al to 2 Al and 1 Sc; O to 2 Al and 1 Sc; O to 1 Al and 1 Sc; Cl to 1 Al and 1 Sc"}}, "at_the_top": {"bonds_to_the_slab_Å": {"Al1–Al(s)": [2.65, 2.95], "Al1–Sc(s)": [3.08], "O7–Al(s)": [1.97, 2.0], "O7–Sc(s)": [2.19], "O15–Al(s)": [1.88], "O15–Sc(s)": [2.15], "Cl17–Al(s)": [2.53], "Cl17–Sc(s)": [2.59]}, "own_bonds_Å": {"Al1–C6": 2.06, "C2–C6": 1.53, "C6–O7": 1.51, "C6–C8": 1.48, "C8–C10": 1.35, "C10–C11": 1.49, "C10–O15": 1.39, "Al1–Cl16": 2.13}, "bader_charge_e": -2.96, "bader_charges_e": {"Al1": 1.17, "C2": 0.01, "C6": -0.18, "O7": -1.45, "C8": -0.05, "C10": 0.44, "C11": 0.04, "O15": -1.39, "Cl16": -0.82, "Cl17": -0.81}, "work_function_eV": {"clean": 4.43, "with_it": 4.4}, "d_band_centre_of_the_bonded_atoms_when_clean_eV": 1.96, "largest_move_of_a_slab_atom_Å": 0.26, "wavenumbers_cm-1": "53i 46 59 64 81 94 108 120 159 171 189 203 206 215 242 254 319 344 357 402 429 469 494 527 572 699 721 809 865 925 973 1010 1020 1065 1138 1157 1286 1348 1362 1411 1420 1426 1428 1641 2900 2906 2961 2962 3007 3038 3060", "structure_Å": "Al1 0.00 0.00 2.16; C2 -2.59 1.14 3.16; H3 -3.33 1.96 3.17; H4 -2.33 0.90 4.21; H5 -3.05 0.25 2.72; C6 -1.32 1.56 2.42; O7 -1.67 1.85 0.98; C8 -0.68 2.73 3.06; H9 -0.40 2.54 4.10; C10 -0.42 3.97 2.60; C11 0.24 5.04 3.40; H12 0.48 4.70 4.42; H13 1.18 5.37 2.91; H14 -0.41 5.93 3.46; O15 -0.75 4.38 1.31; Cl16 0.54 -0.95 3.99; Cl17 2.81 1.22 1.96; Sc(s) 2.07 -0.14 -0.11; Al(s) -0.10 1.69 -0.25; Al(s) -0.67 -1.20 -0.11; Sc(s) -2.29 3.69 -0.02; Al(s) -2.89 0.74 -0.09; Al(s) 0.53 4.64 -0.04; Al(s) 2.53 2.79 0.00"}}, "notes": ["Whatever has over nine atoms other than H is in a wider cell than the rest. Each energy is taken against its own cell's clean slab.", "No barrier was sought between the gas and its adsorbed state."], "run_times": ["a search for a fragment's poses with the learned potential PET-MAD (129 atoms): 1,414 s on 16 vCPUs (AMD EPYC).", "a search for a step's saddles with the learned potential PET-MAD (129 atoms): 2,429 s on 16 vCPUs (AMD EPYC).", "rev-vdW-DF2 search for a saddle and its ends in our DFT code, with the learned potential PET-MAD choosing the steps, 2 runs (129 atoms): 918 to 1,087 s each on 16 vCPUs (AMD EPYC, Intel Xeon).", "rev-vdW-DF2 relaxation of a slab in our DFT code (112 atoms): 53 s on 16 vCPUs (AMD EPYC).", "rev-vdW-DF2 single point on a slab in our DFT code, with a search for lower electronic states, 3 runs (112 to 129 atoms): 30 to 324 s each on 16 vCPUs (AMD EPYC).", "r²SCAN+rVV10 single point on a slab in our DFT code, with a search for lower electronic states, 2 runs (112 to 129 atoms): 110 to 126 s each on 16 vCPUs (AMD EPYC).", "optB88-vdW single point on a slab in our DFT code, with a search for lower electronic states, 2 runs (112 to 129 atoms): 43 to 45 s each on 16 vCPUs (AMD EPYC).", "RPBE single point on a slab in our DFT code, with a search for lower electronic states, 2 runs (112 to 129 atoms): 31 to 105 s each on 16 vCPUs (AMD EPYC, Intel Xeon).", "searches for saddles and their ends with a learned potential, and not DFT (129 atoms): 19 s on one shared H100.", "rev-vdW-DF2 force constants of an adsorbate by finite differences in our DFT code, 3 runs (129 atoms): 768 to 872 s each on 16 vCPUs (AMD EPYC)."]}